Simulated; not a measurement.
{"formula": "CsSiF5", "space_group": "Imm2", "property": "orbital make-up of the electronic states", "method": {"name": "r²SCAN, with Löwdin's projections of the states", "program": "our DFT code", "known_error": "In our tests on 61 crystals, our DFT code and VASP agreed within 0.05 eV on a centre and 1 point on a share nine times in ten, but another choice of orbitals often changes a share by 10 to 60% of itself, and typically moves a centre by 0.1 eV, or by 0.3 for an early metal's d and 0.7 for a metal's p."}, "notes": ["Our DFT code projects the states on free atoms' orbitals, made orthogonal by Löwdin's method, and our own script averages over energy, so counts and shares are approximate.", "A shell's centre is the mean energy of the middle 80% of its filled states, over all its element's atoms, and its marks are the means around their 10% and 90% points. Its count includes its share of the bonds, so a formally empty shell has one too.", "What a shell has below the lowest energy that is counted, as in the 2s bands of N, O and F, is left out, so its count can be short.", "Energies are from the valence-band top, and states are counted down to −12 eV, or −17 for Cs 5p. A shell may have gaps between its marks, so its centre is a mean and needn't be a level. Weight in a distant band can pull a mark far out, and the centre too.", "The shares of the highest filled and the lowest empty state are means over any states that are degenerate with them. Those within 0.3 eV can differ, since a flatter band nearby can outweigh that state.", "The empty d shell of Cs isn't projected on, so the other atoms' shares take in part of that weight.", "These states are calculated without spin–orbit coupling, which would split Cs 5p.", "The remaining notes are on the crystal's structure and ground state.", "The gap of a halide in r²SCAN is typically 25 to 35% too narrow, by our tests."], "caution": "Some of these results are doubtful; see the notes after them.", "structure": {"cell": {"a": 6.582, "b": 9.123, "c": 5.145}, "sites": [["Cs", "2a", 0, 0, 0], ["Si", "2b", 0, 0.5, 0.1037], ["F", "2b", 0, 0.5, 0.418], ["F", "4c", 0.2738, 0, 0.4747], ["F", "4d", 0, 0.3182, 0.0902]], "relaxed_in": "r²SCAN", "starting_structure": "a calculated one from the Alexandria database"}, "values": {"filled_shells": {"Cs 5p": {"electrons_per_atom": 6.0, "centre_eV": -4.04, "lower_mark_eV": -4.6, "upper_mark_eV": -2.7}, "Si 3p": {"electrons_per_atom": 0.6, "centre_eV": -3.75, "lower_mark_eV": -4.5, "upper_mark_eV": -2.3}, "F 2p": {"electrons_per_atom": 5.7, "centre_eV": -2.02, "lower_mark_eV": -4.5, "upper_mark_eV": -0.3}}, "shares_within_0.3_eV_of_the_valence_band_top_percent": {"F 2p": 100}, "shares_within_0.3_eV_of_the_conduction_band_bottom_percent": {"F 2p": 2, "Si 3p": 1, "the rest": 97}, "shares_of_the_highest_filled_state_percent": {"F 2p": 100}, "shares_of_the_lowest_empty_state_percent": {"F 2p": 1, "the rest": 98}}, "ground_state": {"method": "r²SCAN", "program": "our DFT code", "energy_above_hull_meV_per_atom": 51, "magnetic_order": "none"}, "notes_on_the_results": {"notes": ["The highest energy at which Cs 5p holds most of the states is −4.10 eV, with no empty range between that and the next filled states.", "The rest of the states lies in shells that aren't named, such as most elements' outer s, or in no orbital, as between the atoms. At the conduction-band bottom it is so large that the named shells are a poor description. Most metals' empty p shells aren't projected on, so their neighbours' counts and shares take in part of that weight."]}, "run_times": {"this_property": ["Our DFT code, r²SCAN single point with density of states (7 atoms, 6×6×6 k-mesh, 14×14×14 k-mesh for the density of states): 22 s on 16 vCPUs (Intel Xeon)."]}}